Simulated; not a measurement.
{"formula": "Ca4MgTa3N8", "space_group": "R-3m", "property": "electric field gradients and quadrupole couplings", "method": {"name": "r²SCAN", "program": "dft", "known_error": "In our tests on 74 crystals, 83 quadrupole couplings of various elements lay typically 10% from the measured ones, and within 25% four times in five, though small ones can be far off."}, "notes": ["The gradients are for atoms at rest. Vzz is the tensor's principal value of largest size. A coupling is the size of eQVzz/h, for the isotope's tabulated quadrupole moment Q (Stone, IAEA, INDC(NDS)-0833, 2021). A site's number counts its element's sites in the structure's order.", "Spin–orbit coupling is left out, which can move the gradients at and beside Ta. In our tests it moved some heavy elements' by next to nothing, and Bi's in Bi₂Se₃ by over half."], "caution": "Some of these results are doubtful; see the notes after them.", "values": {"sites": {"Ca1": {"Vzz_1e21_V_per_m2": -3.52, "asymmetry": 0.0, "isotope": "43Ca", "quadrupole_coupling_size_MHz": 3.47, "highest_NQR_line_MHz": 0.744}, "Ca2": {"Vzz_1e21_V_per_m2": -2.8, "asymmetry": 0.11, "isotope": "43Ca", "quadrupole_coupling_size_MHz": 2.76, "highest_NQR_line_MHz": 0.591}, "Mg": {"Vzz_1e21_V_per_m2": 0.15, "asymmetry": 0.0, "isotope": "25Mg", "quadrupole_coupling_size_MHz": 0.744, "highest_NQR_line_MHz": 0.223}, "Ta": {"Vzz_1e21_V_per_m2": 14.9, "asymmetry": 0.07, "isotope": "181Ta", "quadrupole_coupling_size_MHz": 1141, "highest_NQR_line_MHz": 244}, "N1": {"Vzz_1e21_V_per_m2": -0.69, "asymmetry": 0.0, "Vzz_axis": "along c", "isotope": "14N", "quadrupole_coupling_size_MHz": 0.339, "highest_NQR_line_MHz": 0.254}, "N2": {"Vzz_1e21_V_per_m2": -0.69, "asymmetry": 0.49, "Vzz_axis": "towards a neighbouring Mg", "isotope": "14N", "quadrupole_coupling_size_MHz": 0.343, "highest_NQR_line_MHz": 0.3}}}, "structure": {"cell": {"a": 6.375, "c": 16.499}, "sites": [["Ca", "3a", 0, 0, 0], ["Ca", "9e", 0.5, 0, 0], ["Mg", "3b", 0, 0, 0.5], ["Ta", "9d", 0.5, 0, 0.5], ["N", "6c", 0, 0, 0.2376], ["N", "18h", 0.159, 0.841, 0.0973]], "relaxed_in": "r²SCAN", "starting_structure": "a calculated one from the Alexandria database"}, "ground_state": {"method": "r²SCAN", "program": "dft", "energy_above_hull_meV_per_atom": 29, "magnetic_order": "none"}, "notes_on_the_results": {"notes": ["By Löwdin's projections, N1's p orbital along the axis of Vzz holds 1.44 electrons, and the two across it 1.42 each on average; N2's p orbital along the axis of Vzz holds 1.50 electrons, and the two across it 1.43 each on average. These counts move charge from anions to cations, so they compare only between sites with like neighbours, and to about 0.03 electron. In our tests an imbalance of under 0.2 electron followed the gradient poorly.", "At Ca1, Ca2, Mg and Ta, a coarser mesh of k-points may change the gradient by up to a quarter, or by 0.04 × 10²¹ V/m² where it is small.", "The remaining notes are on the crystal's structure and ground state.", "The ground state's Fermi level lies about 0.9 eV above a gap of about 0.5 eV, with 1 electron between them for every 16 atoms."]}, "run_times": {"this_property": ["r²SCAN single point with electric field gradients (16 atoms, 1,024 k-points): 14 s on 16 vCPUs (Intel Xeon).", "r²SCAN single point with electric field gradients (16 atoms, 448 k-points): 46 s on 4 vCPUs (Intel Xeon).", "r²SCAN single point (16 atoms, 11×11×11 k-mesh): 27 s on 16 vCPUs (Intel Xeon).", "Together these used 14 vCPU-minutes."]}}